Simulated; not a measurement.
{"formula": "ScHf2Pt9", "space_group": "P4/mmm", "property": "relaxed structure and formation energy", "method": {"name": "r²SCAN", "program": "our DFT code", "known_error": "On alloys and other crystals with few anions or none in our tests, it missed measured formation enthalpies by 0.05 eV per atom and volumes by 1.5% on average. Its competing phases and elements may have used any of our builds. Put on one zero, their energies agreed within 0.13 meV per atom in nine of ten, but about one magnetic run in fifty ended in another state."}, "notes": ["A learned potential took the relaxation's first steps, and DFT finished it. No distortion of lower symmetry was looked for, except any that an order of spins or orbitals brings, so the crystal may be unstable against one.", "The values with spin–orbit coupling rest on a further run, with no atom moved. All the others leave it out. In our tests on six compounds, our DFT code and VASP differed by 0.01 eV per atom on average in the coupling's effect on the formation energy.", "The hull is built from a list of measured and predicted phases of these elements, in the same method. Most of those were relaxed by a learned potential and then loosely by DFT, which in a few left the potential's cell as it was.", "In our tests the cohesive energies of 22 transition metals missed by 0.4 eV per atom on average, and a compound carries its elements' errors in proportion.", "The states at the Fermi level are averaged over about 0.1 eV.", "A label such as Pt1 counts that element's sites, in the structure's order.", "The formation energy is relative to hcp Sc (ferromagnetic in r²SCAN, unlike the real metal; the moments lower that metal by about 40 meV per Sc atom), hcp Hf and fcc Pt.", "Our list of phases has no other structure of this formula, so none was compared."], "values": {"formation_energy_eV_per_atom": -1.156, "energy_above_hull_meV_per_atom": 0, "cohesive_energy_eV_per_atom": 6.81, "band_gap_eV": 0.0, "states_at_fermi_level_per_eV_per_atom": 0.32, "unenhanced_sommerfeld_coefficient_mJ_per_K2_per_mol_of_atoms": 0.74, "density_g_per_cm3": 18.7, "volume_Å3_per_atom": 15.96, "magnetic_order": "none", "formation_energy_with_spin_orbit_eV_per_atom": -1.128, "band_gap_with_spin_orbit_eV": 0.0, "states_at_fermi_level_with_spin_orbit_per_eV_per_atom": 0.33, "dimensions_of_bonding": 3, "is_polar": false, "nearest_neighbours_Å": {"Hf–Pt": 2.8, "Pt–Pt": 2.82, "Sc–Pt": 2.83}, "neighbours": {"Sc": "12 Pt at 2.83 Å [cuboctahedron]", "Hf": "12 Pt (4 at 2.80, 4 at 2.83 and 4 at 2.85 Å) [cuboctahedron]", "Pt1": "4 Sc at 2.83 Å and 8 Pt at 2.83 Å [cuboctahedron]", "Pt2": "8 Pt (4 at 2.82 and 4 at 2.83 Å) and 4 Hf at 2.85 Å [cuboctahedron]", "Pt3": "8 Pt (4 at 2.82 and 4 at 2.83 Å) and 4 Hf at 2.83 Å [cuboctahedron]", "Pt4": "2 Hf at 2.80 Å, 8 Pt at 2.83 Å and 2 Sc at 2.83 Å [cuboctahedron]"}, "shortest_distances_of_other_pairs_Å": {"Sc–Hf": 3.96, "Sc–Sc": 4.0, "Hf–Hf": 4.0}, "lowest_mixture_of_other_formulas": [{"formula": "ScHf3Pt12", "space_group": "P4/mmm", "share_of_atoms": 0.667, "formation_energy_eV_per_atom": -1.156, "structure_is_from": "Alexandria"}, {"formula": "ScHfPt6", "space_group": "P4/mmm", "share_of_atoms": 0.333, "formation_energy_eV_per_atom": -1.152, "structure_is_from": "Alexandria"}], "energy_above_that_mixture_meV_per_atom": -1}, "structure": {"cell": {"a": 3.999, "c": 11.978}, "sites": [["Sc", "1a", 0, 0, 0], ["Hf", "2g", 0, 0, 0.3306], ["Pt", "1c", 0.5, 0.5, 0], ["Pt", "2e", 0, 0.5, 0.5], ["Pt", "2h", 0.5, 0.5, 0.3339], ["Pt", "4i", 0, 0.5, 0.1673]], "relaxed_in": "r²SCAN", "before_relaxation": {"source": "a calculated one from the Alexandria database", "space_group": "P4/mmm", "cell": {"a": 4.026, "c": 12.064}, "sites": [["Sc", "1a", 0, 0, 0], ["Hf", "2g", 0, 0, 0.3307], ["Pt", "1c", 0.5, 0.5, 0], ["Pt", "2e", 0, 0.5, 0.5], ["Pt", "2h", 0.5, 0.5, 0.3341], ["Pt", "4i", 0, 0.5, 0.1677]]}}, "notes_on_the_results": {"notes": ["The relaxed crystal is itself among the listed phases, one from Alexandria.", "No lower state came from starting with parallel spins."]}, "run_times": {"relaxation_and_ground_state": ["The learned potential PET-MAD, first guess at the structure, which DFT may not use (12 atoms): 16 s on 4 vCPUs (AMD EPYC).", "Our DFT code, r²SCAN single point, 5 runs (12 atoms): from 9 s (243 k-points, light settings) to 17 s (486 k-points) on 4 vCPUs (AMD EPYC), summing to 64 s.", "Our DFT code, r²SCAN relaxation (12 atoms, 196 k-points, 4 steps): 4 s on 16 vCPUs (AMD EPYC).", "Our DFT code, r²SCAN single point with band energies (12 atoms, 256 k-points, bands at 126 k-points): 7 s on 16 vCPUs (AMD EPYC).", "Our DFT code, r²SCAN single point with density of states (12 atoms, 150 k-points, 1,200-point k-mesh for the density of states): 21 s on 16 vCPUs (Intel Xeon).", "Our DFT code, r²SCAN+SOC single point with density of states (12 atoms, 150 k-points, 1,200-point k-mesh for the density of states): 37 s on 16 vCPUs (Intel Xeon).", "Together these used 24 vCPU-minutes."]}}